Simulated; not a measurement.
{"formula": "MgZrN2", "space_group": "R-3m", "property": "point defect", "of": {"defect": "N vacancy"}, "method": {"name": "r²SCAN supercell at one k-point, searched from several starting structures in PBEsol, corrected for its size, and set against HSE06's band edges", "program": "VASP 6.6.1, with our DFT code for the band edges and the permittivity, and pydefect 0.10.1 for the correction", "known_error": "Seven anion vacancies' levels were 0.6 eV from measured ones on average; formation energies were 0.5 eV off for Schottky and Frenkel pairs, nearly all in halides, and a like calculation of neutral oxygen vacancies was 0.8 eV off."}, "notes": ["Charges from +3 to +1 were calculated, in a supercell of 60 atoms whose images lie 9.6 Å apart. There, at one mean-value k-point, away from Γ, VASP relaxed five defect structures with PBEsol, and then, with r²SCAN, the best at each charge that the defect held. A relaxation stops, often at its first step in the second functional, once it is predicted to gain under 4 meV more in the first or 8 meV in the second, and that gain is counted. One that runs out of steps may have up to 50 meV left. The size correction (after Kumagai and Oba) uses a static permittivity of 24 to 62 by axis.", "The remaining notes are on the crystal's structure and ground state.", "The gap in r²SCAN is typically 20 to 30% too narrow, by our tests."], "caution": "Some of these results are doubtful; see the notes after them.", "values": {"host_band_gap_eV": 2.04, "stable_charges": [3, 2, 1, 0], "further_charges_may_be_stable": true, "transition_levels": [{"charges": "+3/+2", "above_valence_band_eV": 0.88, "below_conduction_band_eV": 1.16}, {"charges": "+2/+1", "above_valence_band_eV": 1.62, "below_conduction_band_eV": 0.42}, {"charges": "+1/0", "above_valence_band_eV": 2.04, "below_conduction_band_eV": 0.0, "kind": "shallow donor"}], "formation_energy_with_fermi_level_at_valence_band_top_eV": {"+3": -3.14, "+2": -2.26, "+1": -0.64, "0": 1.4}, "formation_energy_with_fermi_level_in_mid_gap_eV": -0.22, "growth_for_these_energies": {"favours_the_defect": "most", "chemical_potentials_from_elements_at_0_K_eV": {"N": -2.34}, "in_equilibrium_with": ["elemental Mg", "solid MgZr₃N₄ from our own calculations"]}, "opposite_growth": {"chemical_potentials_from_elements_at_0_K_eV": {"N": -1.03}, "in_equilibrium_with": ["N₂ gas at 1000 K and 1 bar"], "adds_to_formation_energy_eV": 1.31}, "unpaired_electrons": {"+3": 0, "+2": 1, "+1": 0}, "capture_of_a_carrier": {"charge_before": 3, "captures": "electron", "zero_phonon_line_eV": 1.16, "relaxation_energy_eV": 0.58, "mean_phonon_energy_meV": 58, "huang_rhys_factor": 10.0, "classical_barrier_to_nonradiative_capture_eV": 0.15, "emission_peak_if_radiative_eV": 0.58, "emission_width_at_300_K_eV": 0.48}}, "structure": {"cell": {"a": 3.214, "c": 15.383}, "sites": [["Mg", "3a", 0, 0, 0], ["Zr", "3b", 0, 0, 0.5], ["N", "6c", 0, 0, 0.2461]], "relaxed_in": "r²SCAN", "starting_structure": "a calculated one from the Alexandria database"}, "ground_state": {"method": "r²SCAN", "program": "our DFT code", "energy_above_hull_meV_per_atom": 11, "magnetic_order": "none"}, "notes_on_the_results": {"notes": ["Aligned by the mean electrostatic potential, HSE06's valence-band top lies 0.51 eV below r²SCAN's, and its conduction-band bottom 0.08 eV above r²SCAN's, whose gap is 1.45 eV with the supercell's settings. Unless it is said below, a deep level stays put while those edges move, so its depth changes by that edge's shift.", "The level (+1/0) is shallow: no supercell had that charge, and a hydrogen-like model with a calculated band mass of 0.38 free-electron masses binds it by under 0.01 eV.", "At a charge of +3, its 3 nearest Zr (at first 2.22 Å away) move about 0.2 Å outwards, and its 3 nearest Mg (at first 2.29 Å away) move about 0.2 Å outwards. At a charge of +2, with one unpaired electron and 49% of the atoms' spin on three Zr and four N, its 3 nearest Zr (at first 2.22 Å away) move about 0.15 Å outwards, and its 3 nearest Mg (at first 2.29 Å away) move about 0.15 Å outwards. At a charge of +1, its 3 nearest Zr (at first 2.22 Å away) move about 0.1 Å outwards, and its 3 nearest Mg (at first 2.29 Å away) move about 0.05 Å outwards.", "At a charge of +3 the defect can capture an electron from the conduction-band bottom, which frees 1.16 eV. The atoms then move, by 1.4 amu^½ Å in mass-weighted distance, and give 0.58 eV to phonons, so the emission peaks at 0.58 eV. Of that relaxation, 0.26 eV is the correction for the cell's size, mostly for the ions' polarisation beyond it. The motion and its forces are only those within the cell. By the forces that set off that motion, the phonons' mean energy is 58 meV, and so the Huang–Rhys factor is 10. That makes the band 0.43 eV wide at half its height in the cold, and 0.48 eV at 300 K. The two states' parabolas cross 0.15 eV up, which is the classical barrier to capture without light. Any error in HSE06's gap passes into these energies. Stiff modes rule the phonons' mean energy, so the Huang–Rhys factor is a lower bound. In our tests in GaN, this method's emission peaks were 0.15 to 0.9 eV too low.", "No run was made at a charge of 0, so a deeper state there isn't ruled out. No run was made at a negative charge, since the search stops where PBEsol shows no level of the defect's own for more electrons, so such a state isn't ruled out. No search was made for a distortion that traps its electron on the host's atoms, and one so light is taken to stay free.", "N₂ is taken as no richer than at 1000 K and 1 bar, and all else is at 0 K. With the Fermi level less than 1.13 eV above the valence-band top its energy is below zero, so it would form until it had pushed the Fermi level back.", "The remaining notes are on the crystal's structure and ground state.", "The crystal lies 11 meV per atom above another structure of this formula, one from the Materials Project in space group I4_1/amd."]}, "run_times": {"this_property": ["Our DFT code, r²SCAN single point (4 atoms, 196 k-points): 5 s on 4 vCPUs (AMD EPYC).", "Our DFT code, HSE06 single point with band energies (4 atoms, 432 k-points, bands at 2 k-points): 21 s on 16 vCPUs (AMD EPYC).", "Our DFT code, r²SCAN single point with band energies (4 atoms, 500 k-points, bands at 4 k-points): 5 s on 4 vCPUs (AMD EPYC).", "Our DFT code, r²SCAN DFPT Γ-point phonons, permittivity and Born charges with their ground state (4 atoms, 338 k-points, further k-points of its own for the field's response): 26 s on 4 vCPUs (AMD EPYC).", "pydefect, finite-size charge corrections, 10 runs: 1 to 3 s each on 4 vCPUs (AMD EPYC), summing to 24 s.", "Its runs, timed or not, include those on the perfect crystal, and any on an element, but not those behind its hull of competing phases."]}}